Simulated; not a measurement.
{"formula": "Na2ZrGeSe4", "space_group": "P2/m", "property": "refractive index and optical absorption", "method": {"name": "r²SCAN by independent particles, moved to HSE06's gap, without excitons, local fields, phonons or spin–orbit coupling", "program": "dft", "known_error": "In our tests on 54 crystals with direct gaps over 1.2 eV, it missed the refractive index measured below the gap by 3% on average, while Abbe numbers were about a quarter too high, and absorption near the edge was often only half the measured."}, "notes": ["Coordinates of k are in the reciprocal axes of the conventional cell."], "caution": "The crystal's structure or ground state is in some doubt; see the notes after the results.", "structure": {"cell": {"a": 6.979, "b": 3.965, "c": 7.163, "beta": 107.91}, "sites": [["Na", "1a", 0, 0, 0], ["Na", "1e", 0.5, 0.5, 0], ["Zr", "1f", 0, 0.5, 0.5], ["Ge", "1g", 0.5, 0, 0.5], ["Se", "2m", 0.2338, 0, 0.7191], ["Se", "2n", 0.2487, 0.5, 0.2797]], "relaxed_in": "r²SCAN", "starting_structure": "a calculated one from the Alexandria database"}, "values": {"refractive_index_at_long_wavelengths": 3.07, "electronic_permittivity": 9.54, "refractive_index_at_589_nm": 4.23, "refractive_index_at_589_nm_by_polarisation": {"perpendicular to the ab plane": 2.87, "along b": 4.02, "along a": 5.81}, "birefringence_at_long_wavelengths": 0.81, "birefringence_at_589_nm": 2.935, "abbe_number": null, "onset_of_direct_absorption_at_1_per_μm_eV": 1.58, "onset_above_band_gap_eV": 0.84, "onset_of_direct_absorption_at_10_per_μm_eV": 1.94, "direct_absorption_at_589_nm_per_μm": 23, "efficiency_of_an_ideal_solar_cell_0.5_μm_thick_by_direct_absorption_percent": 11.6}, "ground_state": {"method": "r²SCAN", "program": "dft", "energy_above_hull_meV_per_atom": 35, "magnetic_order": "none"}, "notes_on_the_results": {"notes": ["Every transition is moved up by 0.36 eV, which makes the least direct gap 0.87 eV, as in HSE06. The band gap in HSE06 is 0.73 eV, and without phonons nothing is absorbed between the two.", "The transition across r²SCAN's least direct gap, at the zone-boundary point k = (0.5, 0, −0.5), is forbidden or nearly so: its Kane energy 2|p|²/m is under 0.01 eV. The first transition at that point whose mean Kane energy is 1 eV or more lies 1.15 eV higher.", "Direct absorption that is under 1 per μm, but can still matter in a thick piece, begins at the least direct gap of 0.87 eV.", "Some polarisation reaches 1 per μm at 1.54 eV, and at 2.09 eV all of them do, a spread of 0.55 eV. The first polarisation lies along b and the last perpendicular to the ab plane, 90° apart.", "Up to 8 eV, the mean ε₂, smoothed by 0.1 eV, has peaks of 15 at 2.3 eV, 6.5 at 3.7 eV and 13 at 4.9 eV.", "Light of 589 nm lies above the direct gap, so the index there is the real part of a complex one, which we haven't tested and which can change fast with the wavelength. The mean index doesn't rise from 656 nm to 486, where it is 4.09 and 2.47, so it has no Abbe number.", "The mean indices, the absorption, its onsets and the efficiency are from n and k averaged over the three principal polarisations, whose permittivities are the eigenvalues of the complex tensor. The electronic permittivity is the mean of those eigenvalues in the static limit, and so needn't be the mean index squared. At 589 nm the three polarisations have indices of 2.87, 4.02 and 5.81, and coefficients 4πk/λ of 1.1, 34 and 35 per μm. The onsets that are given for single polarisations are for linear ones, which needn't be these. Where the polarisations differ much, a real film or powder can be far from their mean, depending on its grains' size and orientation.", "Sunlight (AM1.5G) offers 58.6 mA/cm² above the band gap of 0.73 eV, of which a film 500 nm thick on a mirror, with no reflection at its front, absorbs 28.8 by direct transitions. With only the radiative loss of a perfect absorber with that gap, a film's efficiency would be 11.6%.", "The onsets share the error of HSE06's gap. In our tests on 27 semiconductors to which it gave under 1 eV, HSE06 missed the measured gap by 0.2 eV on average.", "The remaining notes are on the crystal's structure and ground state.", "In r²SCAN, a gap as narrow as this crystal's is often half the real one, or less."]}, "run_times": {"this_property": ["HSE06 single point with band energies (8 atoms, 80 k-points, bands at 3 k-points): 18 s on 16 vCPUs (Intel Xeon).", "r²SCAN single point with independent-particle optics (8 atoms, 168 k-points, 84-point k-mesh for the optics, 95 bands, k·p interpolation between the k-points): 73 s on 4 vCPUs (Intel Xeon).", "r²SCAN single point with independent-particle optics (8 atoms, 168 k-points, 1 k-point for the optics, 18 empty bands): 26 s on 4 vCPUs (Intel Xeon).", "Together these used 11 vCPU-minutes."]}}